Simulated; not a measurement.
{"material": "amorphous Al₅₀Si₅₀ oxynitride with 7% N", "nominal_atomic_percent": {"Al": 18.58, "N": 4.4, "O": 58.44, "Si": 18.58}, "how_its_cells_were_made": "The learned potential PET-MAD-S 1.6 cooled 6 melts of about 99 atoms (starting temperature 3800 to 4200 K) at 84 to 92 K/ps, with its pressure corrected to DFT's, to 45% of their starting temperature, and then to 300 K in a few ps. VASP, in r²SCAN+rVV10 without spin, then relaxed each glass's atoms and volume at 0 K. Springs kept the hot anions from pairing. So fast a quench leaves more disorder than a real glass has, and the composition may really crystallise or unmix.", "cell": "Number 2 of 6. One cell's values scatter about the glass's.", "atoms_in_the_cell": {"Al": 19, "N": 5, "O": 59, "Si": 19}, "structure": {"method": "A learned potential's quench, last relaxed in r²SCAN+rVV10 by our DFT code.", "cubic_cell_side_angstrom": 10.795, "positions_angstrom": {"Al": [[10.39, 6.83, 10.6], [6.14, 3.43, 8.39], [6.82, 6.2, 4.71], [2.98, 2.26, 3.65], [7.93, 6.63, 1.55], [1.57, 0.52, 7.65], [9.18, 3.69, 4.24], [1.8, 8.47, 0.98], [9.45, 1.8, 10.1], [7.44, 6.13, 9.71], [9.65, 1.96, 2.3], [0.43, 0.98, 4.79], [3.23, 10.37, 5.29], [10.21, 8.88, 3.35], [4.95, 4.14, 5.46], [2.22, 7.75, 3.71], [8.25, 10.41, 0.96], [6.28, 8.64, 9.93], [7.14, 0.44, 8.04]], "N": [[7.26, 0.86, 6.21], [1.75, 10.32, 0.59], [6.24, 3.49, 6.6], [8.71, 1.31, 8.45], [2.47, 2.01, 1.89]], "O": [[2.92, 7.92, 7.91], [5.56, 5.19, 4.27], [0.91, 8.34, 2.59], [4.85, 10.58, 5.74], [6.5, 7.3, 6.01], [7.44, 2.83, 4.35], [0.99, 4.28, 2.06], [8.54, 9.12, 2.33], [10.56, 2.94, 8.76], [0.66, 10.77, 8.96], [9.61, 6.64, 1.33], [5.79, 1.56, 8.71], [6.31, 2.92, 1.97], [7.12, 7.41, 0.2], [4.3, 3.43, 8.83], [0.19, 5.29, 10.04], [6.12, 0.73, 3.66], [7.09, 4.59, 9.12], [10.68, 2.22, 0.86], [2.27, 6.06, 3.48], [8.38, 0.88, 2.11], [8.18, 2.7, 0.07], [6.64, 7.3, 8.63], [10.58, 10.34, 4.17], [2.18, 7.35, 10.45], [8.85, 3.6, 2.43], [7.14, 9.44, 4.66], [0.28, 1.37, 6.63], [3.46, 9.13, 4.04], [3.82, 4.8, 6.57], [10.32, 2.25, 3.93], [7.28, 7.11, 3.21], [9.75, 7.58, 4.41], [3.08, 1.32, 7.91], [10.71, 4.95, 4.36], [3.31, 8.09, 1.91], [3.8, 1.19, 10.45], [4.67, 2.73, 4.14], [4.02, 10.73, 1.96], [6.49, 9.58, 7.9], [8.62, 8.34, 7.13], [4.55, 8.43, 9.95], [8.41, 5.3, 4.8], [2.28, 0.93, 4.64], [9.21, 6.84, 9.18], [1.8, 3.3, 10.41], [9.72, 0.07, 10.78], [2.13, 3.58, 4.35], [0.35, 8.16, 7.76], [9.04, 2.97, 6.25], [1.7, 7.72, 5.44], [7.08, 10.08, 10.53], [2.05, 9.95, 6.6], [0.07, 8.57, 10.71], [3.91, 5.9, 9.08], [1.85, 4.44, 8.11], [10.0, 6.12, 6.68], [5.8, 9.02, 2.46], [7.35, 5.11, 0.91]], "Si": [[7.0, 8.14, 7.28], [4.16, 1.75, 9.0], [1.41, 4.76, 3.56], [1.34, 3.0, 1.14], [9.8, 6.16, 5.08], [2.95, 0.65, 0.95], [9.8, 2.1, 7.48], [6.12, 2.32, 3.43], [1.74, 8.31, 6.91], [7.65, 3.58, 1.27], [0.87, 4.09, 9.33], [9.75, 7.36, 7.71], [7.19, 8.76, 3.22], [0.37, 10.15, 10.41], [3.44, 4.72, 8.1], [4.21, 9.25, 2.53], [7.4, 2.5, 6.0], [3.41, 7.44, 9.41], [6.32, 0.0, 5.13]]}}, "density": {"method": "The volume that VASP's r²SCAN+rVV10 gave after the learned potential's quench.", "known_error": "It was 4% from the measured density (root mean square) in 45 oxide glasses and dense films.", "g_per_cm3": 2.72}, "thermal_conductivity": {"method": "Calculated by the harmonic theory of Allen and Feldman, in r²SCAN+rVV10 without spin, by our plane-wave PAW DFT code. That relaxed the cell's atoms again at its volume, to 0.003 eV/Å, and found its force constants by perturbation theory, at 500 eV and Γ. They were interpolated to 4×4×4 wavevectors, with the long-ranged forces of the Born charges. A mode's diffusivity sums its couplings to the others by the heat flux, and we gave that sum's delta function a Gaussian's standard deviation of 1.5 meV, which is four spacings of the lower half of the modes. The modes have Bose–Einstein statistics, and the structure is frozen at every temperature. Anharmonicity, the long free paths of sound waves, any electrons' heat and a film's interfaces are left out.", "known_error": "It usually reads low, and it failed its check on films. For about 55 bulk oxide glasses at room temperature, it gave a median 0.8 of the measured value, and 0.65 to 1.1 for eight in ten. About a quarter of those were measured as diffusivities, which we multiplied by our own heat capacities. For 19 oxide and nitride films the median was 0.8 too, but that range was 0.5 to 1.6, and it predicted the changes between one laboratory's films no better than assuming none. In–Zn and In–Ga–Zn oxides read 0.45 to 0.75, and no oxide of Hf or Zr could be checked. Other temperatures are nearly unchecked, and the cold values can be much lower still, as Si₃N₄'s was at 100 K.", "cautions": ["Some of these results are doubtful; see the notes after them."], "at_300_k_w_per_m_k": 1.19, "along_x_y_and_z_at_300_k_w_per_m_k": [1.07, 1.27, 1.22], "by_temperature_w_per_m_k": {"100 K": 0.539, "150 K": 0.787, "200 K": 0.966, "250 K": 1.09, "300 K": 1.19, "400 K": 1.31, "500 K": 1.39, "600 K": 1.44}, "notes_on_the_results": {"cautions": ["In this cell, some interpolated modes away from Γ are imaginary, and are left out.", "In this cell, halving or doubling the Gaussian changes the value at 100 K by 12%.", "It had an imaginary mode of 10.7 cm⁻¹ at Γ, and was pushed along that and relaxed again."]}}, "dielectric_response": {"method": "Perturbation theory in r²SCAN+rVV10 by our DFT code, on a shifted 2×2×2 mesh, with the ions' part from the harmonic modes at Γ. One soft mode can dominate that part in a cell.", "known_error": "These weren't themselves checked against measurements. In 356 oxide cells both constants were a median 2% above those of a method in VASP, whose static constant erred by about 25% against measured oxides. That one was 1.6 to 1.8 times too high for five of nine films with much La or Zr, and only 0.4 to 0.6 of the four highest measured constants, those of Nb₂O₅, SrTa₂O₆, LaLuO₃ and a bismuth borate.", "electronic_dielectric_constant": 2.61, "static_dielectric_constant": 6.74, "mean_born_charges_e": {"Al": 2.76, "N": -2.02, "O": -1.74, "Si": 3.19}}, "run_times": ["r²SCAN+rVV10 relaxation, perturbation theory with a field and Allen–Feldman sums in our DFT code (102 atoms): 734 s on 16 vCPUs (AMD EPYC)."]}